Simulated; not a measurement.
{"formula": "PdGeIrO6", "space_group": "P-31c", "property": "electric field gradients and quadrupole couplings", "method": {"name": "r²SCAN", "program": "dft", "known_error": "These runs use the DFT code's usual PAW data, as the ground state did."}, "notes": ["The gradients are for atoms at rest. Vzz is the tensor's principal value of largest size. A coupling is the size of eQVzz/h, for the isotope's tabulated quadrupole moment Q (Stone, IAEA, INDC(NDS)-0833, 2021).", "Spin–orbit coupling is left out, which can move the gradients at and beside Ir. In our tests it moved some heavy elements' by next to nothing, and Bi's in Bi₂Se₃ by over half.", "The gradients are those of the magnetic state, whose order, uneven filling of the orbitals or slight distortion can give a site a gradient or an asymmetry that the structure's symmetry forbids. Where it makes a site's atoms differ, the largest is given. An NQR line leaves out the hyperfine field of that order, which would split it.", "The gradient at Ir depends on how its open d shell is filled, which spin–orbit coupling, left out here, can change. In our tests on four salts of Fe with nearly degenerate d orbitals, the splittings were mostly 1.6 to 3 times too large.", "The remaining notes are on the crystal's structure and ground state.", "Without a U, r²SCAN can turn an insulating oxide or halide with moments into a metal.", "The magnetic orders were compared without spin–orbit coupling, which is strong on Ir, and can change which is lowest.", "r²SCAN can give a metal moments that are too large, or that the real one lacks, and can choose the wrong order."], "caution": "Some of these results are doubtful; see the notes after them.", "values": {"sites": {"Pd": {"Vzz_1e21_V_per_m2": null}, "Ge": {"Vzz_1e21_V_per_m2": 1.33, "asymmetry": 0.0, "isotope": "73Ge", "quadrupole_coupling_size_MHz": 6.33, "highest_NQR_line_MHz": 1.05}, "Ir": {"Vzz_1e21_V_per_m2": 12.7, "asymmetry": 0.0, "Vzz_axis": "along c", "isotope": "191Ir", "quadrupole_coupling_size_MHz": 252, "highest_NQR_line_MHz": 126}, "O": {"Vzz_1e21_V_per_m2": -11.9, "asymmetry": 0.53, "isotope": "17O", "quadrupole_coupling_size_MHz": 7.35, "highest_NQR_line_MHz": 2.1}}}, "structure": {"cell": {"a": 4.998, "c": 8.612}, "sites": [["Pd", "2b", 0, 0, 0], ["Ge", "2c", "1/3", "2/3", 0.25], ["Ir", "2d", "2/3", "1/3", 0.25], ["O", "12i", 0.0095, 0.3587, 0.1296]], "relaxed_in": "r²SCAN", "starting_structure": "a calculated one from the Alexandria database"}, "ground_state": {"method": "r²SCAN", "program": "dft", "energy_above_hull_meV_per_atom": 114, "magnetic_order": "ferromagnetic"}, "notes_on_the_results": {"notes": ["In 10²¹ V/m², Vzz comes out as −0.37 (asymmetry 0.00) at Pd. That isn't given as a value, since it's what is left of large parts that cancel, on which our codes have disagreed.", "By Löwdin's projections in the DFT code, Ir's d orbitals hold 6.83 electrons, and dxy + dx²−y² − (dxz + dyz)/2 − dz² is +0.04, with z along the axis of Vzz. These counts move charge from anions to cations, so they compare only between sites with like neighbours, and to about 0.03 electron. A positive imbalance makes Vzz more positive, but uneven p orbitals, which aren't counted, often outweigh it.", "The gradient at Ir is less sure than the known error says.", "At Ge and O, a coarser mesh of k-points may change the gradient by up to a quarter, or by 0.04 × 10²¹ V/m² where it is small.", "The remaining notes are on the crystal's structure and ground state.", "The Pd and Ir ions lie on a symmetry axis and, by a rough count from the net moment, may have their d level partly filled, and no run started from a Jahn–Teller distortion that alternates from ion to ion. So r²SCAN could have missed a gap that needs such a distortion, or an order of the orbitals or charges.", "Spin–orbit coupling takes the ground state's density of states at the Fermi level from 0.29 to 0.36 per eV per atom."]}, "run_times": {"this_property": ["r²SCAN single point with electric field gradients (18 atoms, 1,296 k-points, spin-polarised): 59 s on 16 vCPUs (Intel Xeon).", "r²SCAN single point with electric field gradients on a coarser k-mesh as a check (18 atoms, 600 k-points, spin-polarised): 4.6 min on 4 vCPUs (Intel Xeon).", "r²SCAN single point (18 atoms, 600 k-points, spin-polarised): 51 s on 16 vCPUs (Intel Xeon).", "Together these used 48 vCPU-minutes."]}}